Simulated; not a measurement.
{"formula": "Rb2Pt(CN)4", "space_group": "Imma", "property": "point defect", "of": {"defect": "interstitial H"}, "method": {"name": "HSE06 supercell at one k-point, with the atoms held where r²SCAN left them after a search in PBEsol, and corrected for its size", "program": "VASP 6.6.1, with our DFT code for the band gap and the permittivities, and pydefect 0.10.1 for the correction", "known_error": "Hydrogen's levels were 0.09 eV from measured ones on average in eight semiconductors, though in wide gaps it came out deep where a shallow state is also seen."}, "notes": ["Charges from +1 to −1 were calculated, in a supercell of 66 atoms whose images lie 11.2 Å apart. There, at one mean-value k-point, away from Γ, VASP relaxed 13 defect structures with PBEsol, and then, with r²SCAN, the best at each charge that the defect held. A relaxation stops, often at its first step in the second functional, once it is predicted to gain under 4 meV more in the first or 8 meV in the second, and that gain is counted. One that runs out of steps may have up to 50 meV left. The size correction (after Kumagai and Oba) uses a static permittivity of 4.6 to 5.6 by axis.", "Only its likeliest places were calculated, so a lower one may have been missed. Only the nearest neighbours are listed, so longer bonds may be left out.", "In such a compound of Pt, HSE06's gap may be too wide as well as too narrow, and the levels' depths err with it.", "The remaining notes are on the crystal's structure and ground state.", "The gap in r²SCAN is typically 20 to 30% too narrow, by our tests.", "With spin–orbit coupling a gap in r²SCAN is usually too narrow, so it needn't be nearer the real one than the gap without."], "structure": {"cell": {"a": 7.435, "b": 11.167, "c": 11.184}, "sites": [["Rb", "4a", 0, 0, 0], ["Rb", "4e", 0, 0.25, 0.7221], ["Pt", "4c", 0.25, 0.25, 0.25], ["C", "8g", 0.25, 0.0727, 0.25], ["C", "8i", 0.2373, 0.25, 0.0733], ["N", "8g", 0.25, 0.5315, 0.25], ["N", "8i", 0.2206, 0.25, 0.9699]], "relaxed_in": "r²SCAN", "starting_structure": "a measured one from the Crystallography Open Database"}, "values": {"host_band_gap_eV": 3.48, "stable_charges": [1, 0, -1], "transition_levels": [{"charges": "+1/0", "above_valence_band_eV": 2.44, "below_conduction_band_eV": 1.04}, {"charges": "0/-1", "above_valence_band_eV": 3.08, "below_conduction_band_eV": 0.41}]}, "ground_state": {"method": "r²SCAN", "program": "our DFT code", "energy_above_hull_meV_per_atom": 0, "magnetic_order": "none"}, "notes_on_the_results": {"notes": ["VASP then ran HSE06 on three of the defect's structures and on the perfect cell, with the atoms held. Those are the states that were stable in r²SCAN or might become so, and the hybrid hasn't tested any other charge. The valence-band top is the perfect cell's highest level, moved by r²SCAN's step from its k-point to the true top, and the gap of 3.5 eV is HSE06's by our DFT code. These values leave out spin–orbit coupling, which narrows the ground state's gap by 0.19 eV.", "As the Fermi level rises through the gap, the defect's charge goes from +1 to 0, then −1. (+1/0) lies 2.44 eV above the valence-band top and 1.04 eV below the conduction-band bottom. (0/−1) lies 3.08 eV above the valence-band top and 0.41 eV below the conduction-band bottom.", "Counting from the valence-band top, the study from r²SCAN's energies, in the same gap, has (+1/0) at 2.14 eV; (0/−1) at 2.97 eV.", "At a charge of +1, it has 2 N at 1.18 to 1.35 Å, and 2 N atoms have moved 0.7 to 0.8 Å towards it. At a charge of 0, with one unpaired electron and 57% of the atoms' spin on two Pt and one H, it has 2 Pt at 1.80 Å. At a charge of −1, it has 2 Pt at 1.84 Å."]}, "run_times": {"this_property": ["Our DFT code, HSE06 single point with band energies (22 atoms, 3×3×3 k-mesh, bands at 1 k-point): 1.8 min on 16 vCPUs (AMD EPYC).", "Our DFT code, r²SCAN single point with band energies (22 atoms, 45 k-points, bands at 4 k-points): 14 s on 4 vCPUs (AMD EPYC).", "Our DFT code, r²SCAN DFPT Γ-point phonons, permittivity and Born charges with their ground state (22 atoms, 32 k-points, further k-points of its own for the field's response): 7 s on one H100 GPU.", "pydefect, finite-size charge corrections, 16 runs: 2 to 3 s each on 4 vCPUs (AMD EPYC), summing to 33 s.", "Its runs, timed or not, include those on the perfect crystal, and the semilocal search for the defect's structures."]}}